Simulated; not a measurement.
{"formula": "IrSbS", "space_group": "P2_13", "property": "second-order optical susceptibility", "method": {"name": "r²SCAN perturbation theory to third order, for the electrons at low frequency with the ions held", "program": "The DFT code, with our own scripts for the figures over directions", "known_error": "In our tests on 17 crystals with gaps over 1.5 eV in r²SCAN, a main entry was typically 15% from the one measured with infrared light and at worst 3 times it, in NaNO₂, and small entries were far rougher."}, "notes": ["The response has local fields but no excitons, and keeps r²SCAN's own gap, which is about 1.9 eV on its k-mesh, though a mesh can miss the band edges.", "d is half of χ⁽²⁾, in Voigt's notation with x, y and z along a, b and c. Symmetry, and Kleinman's at low frequency, gives the entries that aren't listed, and all change sign in the inverted crystal.", "A powder's d is Kurtz and Perry's root mean square over orientations, which ignores phase matching. The largest d is a size, without its sign.", "A direction in square brackets is a lattice vector's.", "The values leave out spin–orbit coupling.", "The remaining notes are on the crystal's structure and ground state.", "The gap in r²SCAN is typically 20 to 30% too narrow, by our tests.", "With spin–orbit coupling a gap in r²SCAN is usually too narrow, so it needn't be nearer the real one than the gap without."], "structure": {"cell": {"a": 6.073}, "sites": [["Ir", "4a", 0.0119, 0.0119, 0.0119], ["Sb", "4a", 0.3779, 0.3779, 0.3779], ["S", "4a", 0.6164, 0.6164, 0.6164]], "relaxed_in": "r²SCAN", "starting_structure": "a calculated one from the Materials Project"}, "values": {"powder_d_pm_per_V": 13.4, "largest_d_with_pump_and_harmonic_polarised_alike_pm_per_V": 18.4, "light_polarised_for_that_d": "along [111]", "d_pm_per_V": {"d14": -15.9}, "refractive_index": 3.813, "miller_ratio_pm_per_V": 0.005}, "ground_state": {"method": "r²SCAN", "program": "dft", "energy_above_hull_meV_per_atom": 0, "magnetic_order": "none"}, "notes_on_the_results": {"notes": ["Miller's ratio is the powder's d over the cube of the mean linear susceptibility. The run bounds its own numerical error at 0.08 pm/V in an entry of d."]}, "run_times": {"this_property": ["r²SCAN DFPT Raman tensors and χ⁽²⁾ with their ground state (12 atoms, 4×4×4 k-mesh, further k-points of its own for the field's response): 54 s on 16 vCPUs (AMD EPYC)."]}}